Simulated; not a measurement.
{"formula": "Sr3NiNb2O9", "space_group": "P-3m1", "property": "dielectric response", "method": {"name": "r²SCAN+U (U = 2.4 eV on Ni) finite displacements for the vibrations and the Born charges, by forces and Berry phases, and HSE06 perturbation theory for the electronic permittivity, at 0 K, in its magnetic order and averaged over that order's domains", "program": "dft", "known_error": "In our tests of this method on magnetic insulators in which HSE06 gave a value, most of them with a U, the electronic permittivity was typically 5% from the measured one (12 crystals, whose mean errors reached 10%), and the static one typically 7% (15, many measured at room temperature, whose mean errors reached 21%)."}, "notes": ["The indices and the reflectance, at normal incidence, hold well below the gap and above the vibrations, and the polarisability is by Clausius and Mossotti's relation. A single permittivity is a mean over directions, and the single index and the reflectance follow from the mean electronic permittivity. The principal indices are listed lowest first, and the birefringence is their spread.", "Tensors have x along a and y in the plane of a and b, and a Born tensor is that of the atom at its site's listed position, with a row for each direction of the field. An element's sites are numbered in the structure's order.", "The listed frequencies are harmonic, at Γ and transverse, with each degenerate set given once. Stability away from Γ wasn't calculated.", "The remaining notes are on the crystal's structure and ground state.", "In our tests on oxides of divalent Mn or Ni, the gap in r²SCAN with a U was mostly too narrow, by up to 1.8 eV.", "r²SCAN+U can choose the wrong magnetic order, or give one to a crystal that really has none."], "caution": "Some of these results are doubtful; see the notes after them.", "structure": {"cell": {"a": 5.646, "c": 6.94}, "sites": [["Sr", "1a", 0, 0, 0], ["Sr", "2d", "1/3", "2/3", 0.3356], ["Ni", "1b", 0, 0, 0.5], ["Nb", "2d", "1/3", "2/3", 0.8194], ["O", "3e", 0.5, 0, 0], ["O", "6i", 0.1688, 0.8312, 0.6715]], "relaxed_in": "r²SCAN+U (U = 2.4 eV on Ni)", "starting_structure": "a calculated one, made by putting other elements into a structure from the Materials Project or the Crystallography Open Database and relaxing it with the learned potential PET-OMat"}, "values": {"static_permittivity": null, "electronic_permittivity": 4.37, "ionic_permittivity": null, "refractive_index": 2.09, "principal_refractive_indices": [2.075, 2.097, 2.097], "birefringence": 0.022, "reflectance_below_the_gap": 0.124, "electronic_polarisability_Å3_per_formula_unit": 24.2, "static_permittivity_tensor": null, "electronic_permittivity_tensor": [[4.4, 0, 0], [0, 4.4, 0], [0, 0, 4.31]], "born_charges_e": [{"site": "Sr1", "mean": 2.54, "tensor": [[2.77, 0, 0], [0, 2.77, 0], [0, 0, 2.08]]}, {"site": "Sr2", "mean": 2.58, "tensor": [[2.47, 0, 0], [0, 2.47, 0], [0, 0, 2.8]]}, {"site": "Ni", "mean": 2.42, "tensor": [[2.4, 0, 0], [0, 2.4, 0], [0, 0, 2.48]]}, {"site": "Nb", "mean": 6.87, "tensor": [[7.03, 0, 0], [0, 7.03, 0], [0, 0, 6.54]]}, {"site": "O1", "mean": -2.96, "tensor": [[-1.75, 0, 0], [0, -4.21, -1.86], [0, -1.61, -2.92]]}, {"site": "O2", "mean": -2.49, "tensor": [[-2.93, 0.68, -0.85], [0.68, -2.14, 0.49], [-0.89, 0.52, -2.41]]}], "infrared_active_frequencies_cm-1": [24, 91, 99, 104, 108, 212, 247, 260, 270, 303, 405, 427, 553, 617, 671, 851], "permittivity_that_each_adds": null, "other_optical_frequencies_cm-1": [20, 37, 83, 98, 101, 217, 281, 292, 381, 432, 638, 844], "highest_polar_longitudinal_frequency_cm-1": 851}, "ground_state": {"method": "r²SCAN+U", "program": "dft", "energy_above_hull_meV_per_atom": 0, "magnetic_order": "antiferromagnetic"}, "notes_on_the_results": {"notes": ["Those differ slightly, which adds to the error of any difference between the runs, and can by itself fail a check.", "Perturbation theory here doesn't take r²SCAN with spin, so the electronic permittivity is HSE06's, on the same structure. The field's k-mesh was a little too coarse. So HSE06's response is corrected by half of the change that PBEsol+U shows from that mesh to a converged one, since HSE06's electronic permittivity changed by about that share in our tests. Uncorrected, the mean electronic permittivity is 4.31.", "The static permittivity is too unsure to count as a result. A polar vibration, at 24 cm⁻¹, is too near zero to tell whether the crystal would distort, since for such a vibration a real frequency under 32 cm⁻¹ can't be told from an imaginary one. As calculated, the static permittivity would be 83.1 in the plane of a and b and 35.7 along c, with a mean of 67.3. The polar vibrations' mean frequency, weighted by what each adds and taken over inverse squares, is only roughly 37 cm⁻¹.", "The lowest optical vibration's kinetic energy is 100% O, and the highest one's 99% O.", "The structure's symmetry forbids piezoelectricity.", "For comparison, the crystal was relaxed again and calculated wholly in PBEsol, with a U of 6.2 eV on Ni. Its volume there is 1.1% smaller. Its gap on the k-mesh is then 2.86 eV. That gives a mean electronic permittivity of 5.01 and no firm static one, with the lowest vibration at 57i cm⁻¹. That relaxation, and any run in PBEsol with phonons or Berry phases, count in this record's times, but not in its values."]}, "run_times": {"this_property": ["r²SCAN+U finite-difference Γ-point phonons with their ground state (30 atoms, 24 k-points, spin-polarised): 5.8 min on 16 vCPUs (AMD EPYC).", "r²SCAN+U single point with Berry-phase polarisation, 28 runs (30 atoms, 48 k-points, spin-polarised): 11 to 48 s each on 16 vCPUs (AMD EPYC), summing to 16 min.", "HSE06 single point (30 atoms, 8 k-points, spin-polarised): 26 s on 16 vCPUs (AMD EPYC).", "HSE06 DFPT permittivity and Born charges with their ground state (30 atoms, 8 k-points, spin-polarised): 18 min on 32 vCPUs (AMD EPYC).", "PBEsol+U single point (30 atoms, 24 k-points, spin-polarised): 22 s on 4 vCPUs (AMD EPYC).", "PBEsol+U single point, 2 runs (30 atoms, 96 k-points, spin-polarised): 15 to 20 s each on 16 vCPUs (AMD EPYC).", "PBEsol+U single point with band energies, 4 runs (30 atoms, 96 k-points, spin-polarised): from 24 s (bands at 26 k-points) to 42 s (bands at 69 k-points) on 16 vCPUs (AMD EPYC), summing to 2.1 min.", "PBEsol+U DFPT permittivity and Born charges with their ground state (30 atoms, 8 k-points, spin-polarised): 1.8 min on 16 vCPUs (AMD EPYC).", "PBEsol+U DFPT permittivity and Born charges with their ground state (30 atoms, 24 k-points, further k-points of its own for the field's response, spin-polarised): 61 s on 16 vCPUs (AMD EPYC).", "PBEsol+U relaxation (30 atoms, 24 k-points, spin-polarised, 6 steps): 19 s on 16 vCPUs (AMD EPYC).", "PBEsol+U DFPT Γ-point phonons, permittivity and Born charges with their ground state (30 atoms, 24 k-points, further k-points of its own for the field's response, spin-polarised): 87 s on 16 vCPUs (AMD EPYC).", "Together these used 18 vCPU-hours."]}}